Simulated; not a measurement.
{"subject": "Diffusion of one Ru adatom on monolayer MoSe₂", "series": ["Adatoms on monolayer MoSe₂, in which the adatom changes", "Ru adatoms on free-standing monolayers, in which the monolayer changes"], "substrate": "The cell has Mo₁₆Se₃₂ and one adatom, in 13.22 × 13.22 Å at 60°, and is 18.8 Å high. The sheet is free-standing, with no atom held, and its unstrained r²SCAN+rVV10 lattice constant is 3.304 Å. The clean slab was relaxed in each semilocal method, also from one random shake, which found nothing lower by over 0.02 eV.", "method": {"r²SCAN+rVV10": "Plane-wave PAW in our DFT code, with a cutoff of 450 eV (the middle of a smooth one), 2 × 2 k-points centred on Γ, Gaussian smearing of 0.01 eV extrapolated to zero, and a dipole correction. Spin is collinear, with a free moment. Each site and saddle is converged to 0.03 eV/Å on DFT's own forces, and each saddle's DFT curvature along its path is negative or nearly zero, unless a doubt says otherwise. Forces had an SCF tolerance of 1e-6 eV an atom, which is looser than the default. Each energy had the default, and the program's search for lower electronic states.", "rev-vdW-DF2": "Converged in the same way at its own lattice constant (-0.0%), with a cutoff of 420 eV. Its points began at r²SCAN+rVV10's, and it had no search of its own for other sites or paths.", "PBEsol": "Converged in the same way at its own lattice constant (-1.1%), with a cutoff of 420 eV. Its points began at r²SCAN+rVV10's, and it had no search of its own for other sites or paths.", "HSE06+D3(BJ)": "Single points on r²SCAN+rVV10's structures, at 420 eV, with the search for lower electronic states. D3 has its published weights, under which its coefficients can jump along a path, so the barriers are HSE06's without it. Only each route's highest saddle was repeated.", "search": "The learned potential PET-MAD-S v1.6.0 and then PET-OMat-S v1.0.0, corrected to this case's 43 r²SCAN+rVV10 points, proposed the structures. From 7 unlike places it found 1 site and traced 1 path between sites. Exchange with the surface's atoms isn't covered. Every energy here is DFT's, but which sites a saddle joins, and the stability of each point in other directions, rest on that corrected potential.", "left_out": "The energies have no zero-point or thermal part, and no spin–orbit coupling. The cell is neutral, and the surface has no defects but those named."}, "known_errors": ["Against 87 measured barriers on flat faces, mostly of metals, r²SCAN+rVV10's median error is 26% (0.08 eV), more often too high than too low, which misses our mark of 20%. Between cases that share an adatom or a substrate and differ by over 0.1 eV, it has the right order in 169 of 186 pairs, with a mean error of 47% of the mean difference. The measurements have errors too, and those of different laboratories sometimes differ severalfold. Only 9 of them aren't on metals (Ge(001), Si(001), TiO2(110), graphene), and there the median error is 31% (0.09 eV), or 26% in PBEsol.", "Against 26 measured adsorption energies of metal atoms, nearly all on metals, r²SCAN+rVV10's median error is 26% (0.53 eV; always guessing the measured median gives 15%), and it binds too strongly in 21. That misses our mark of 10%.", "A harder search from other starts, begun on another potential, was made for 10 random cases of this sort. It changed 1 of 8 barriers by over 0.03 eV (+0.03 eV), and 1 more had a value in only one of the searches. Rearranged structures are only met by chance, and it met one over 0.1 eV below the usual search's lowest in none of those cases. In one its lowest site was 0.4 eV (15%) higher.", "In 5 random cases on sheets, a wider cell changed barriers by a mean of 0.01 eV (2% of their mean size) and at most 0.02 eV, and adsorption energies by a mean of 0.03 eV (1% of their mean size) and at most 0.08 eV. In 1 case the larger cell gave no barrier."], "meanings": "An adsorption energy is from the clean slab and the free atom, and is negative where the atom binds. A barrier for hopping is the highest saddle on the lowest route that was found from the adatom's lowest site to a copy of it, less that site's energy. A structure counts as rearranged, and not as a site, if an atom of the slab has left its place, or if the adatom lies over 2 Å below where it would touch the slab from above (by covalent radii).", "energies_eV": {"barrier for hopping, in the easiest direction": {"r²SCAN+rVV10": 0.962, "rev-vdW-DF2": 1.037, "PBEsol": 1.174, "HSE06": 0.867}, "adsorption energy": {"r²SCAN+rVV10": -2.456, "rev-vdW-DF2": -2.8, "PBEsol": -3.344, "HSE06+D3(BJ)": -2.383}}, "agreement_between_methods": ["The barrier for hopping spans 0.307 eV among these 4 methods, or 30% of their mean size.", "The adsorption energy spans 0.961 eV among these 4 methods, or 35% of their mean size.", "They agree on the sign of each energy that more than one of them gives."], "second_code": "r²SCAN+rVV10 single points in VASP, on our DFT code's structures in that functional, at 600 eV and with its own PAW datasets, put the barrier for hopping in the easiest direction at 0.961 eV. That is -0.001 eV (-0%) from our DFT code's, and VASP's largest force on a free atom is 0.03 eV/Å.", "rates_per_second": {"about": "At 25, 100, 250 and 400 °C, for crossing one copy of that saddle from the site that its barrier counts from, by transition-state theory with no tunnelling or recrossing. The prefactors haven't been checked against measurements, and an error of 0.1 eV in a barrier changes a rate 49-fold at 25 °C and 5.6-fold at 400 °C.", "hopping, in the easiest direction": {"prefactor": "6.2e12, 7.8e12, 1.1e13, 1.4e13 (assumed to be kT/h, so these rates may be tenfold off or more)", "r²SCAN+rVV10": "3.4e-4, 7.9e-1, 5.9e3, 8.8e5", "rev-vdW-DF2": "1.8e-5, 7.7e-2, 1.1e3, 2.4e5", "PBEsol": "8.9e-8, 1.1e-3, 5.3e1, 2.3e4", "HSE06": "1.4e-2, 1.5e1, 4.8e4, 4.5e6", "fastest_over_slowest": "1.5e5, 1.4e4, 9.1e2, 2.0e2"}}, "routes_in_r²SCAN+rVV10": {"barrier for hopping, in the easiest direction": "Routes of this height span the whole plane. On the corrected potential one of them has 1 move, of 3.3 Å, and advances by (3.3, 0.0) Å."}, "sites_and_saddles_in_r²SCAN+rVV10": {"lowest site": {"place": "the site above Mo", "nearest_neighbours_A": "3 Se at 2.35, 1 Mo at 2.76", "height_over_the_clean_slab's_outermost_atom_A": 1.21, "most_displaced_atom_of_the_slab": "Se, by 0.20 Å", "adatom's_Bader_charge_e": 0.23, "adatom's_Hirshfeld_moment_muB": 1.35, "cell's_moment_muB": 2.0, "highest_filled_and_lowest_empty_level_at_the_sampled_k_points_from_the_vacuum_eV": {"r²SCAN+rVV10": [-4.85, -4.07], "HSE06+D3(BJ)": [-5.02, -3.66]}, "atoms_around_the_adatom_A": "Ru 0.00 0.00 0.00; Se 0.00 -2.08 -1.10; Se 1.80 1.04 -1.10; Se -1.80 1.04 -1.10; Mo 0.00 0.00 -2.76; Se -3.32 -1.92 -1.20; Se 3.32 -1.92 -1.20; Se 0.00 3.83 -1.20"}, "saddle of the hop": {"energy_over_the_lowest_site_eV": 0.962, "place": "0.2 Å from a hexagon's centre", "nearest_neighbours_A": "1 Se at 2.36, 1 Se at 2.51, 1 Se at 2.60", "height_over_the_clean_slab's_outermost_atom_A": 1.61, "most_displaced_atom_of_the_slab": "Se, by 0.08 Å", "adatom's_Bader_charge_e": 0.28, "adatom's_Hirshfeld_moment_muB": 1.73, "cell's_moment_muB": 2.0, "highest_filled_and_lowest_empty_level_at_the_sampled_k_points_from_the_vacuum_eV": {"r²SCAN+rVV10": [-4.41, -3.74], "HSE06+D3(BJ)": [-4.63, -3.52]}, "adatom's_rough_share_of_the_motion_along_the_path": 0.4, "atoms_around_the_adatom_A": "Ru 0.00 0.00 0.00; Se 0.16 1.71 -1.62; Se -1.54 -1.23 -1.57; Se 1.71 -1.12 -1.60; Mo -1.53 0.73 -3.25; Mo 1.79 0.77 -3.31; Mo 0.10 -2.14 -3.28; Se -3.18 1.69 -1.59; Se 3.42 1.70 -1.62"}}, "clean_surface": {"band_edges_on_a_Γ_centred_3x3_mesh_from_the_vacuum_eV": {"r²SCAN+rVV10": [-5.58, -4.01], "HSE06+D3(BJ)": [-5.72, -3.81]}, "the_same_at_the_k_points_of_the_adatom's_runs,_which_can_miss_the_edges": {"r²SCAN+rVV10": [-5.69, -3.86], "HSE06+D3(BJ)": [-5.86, -3.64]}}, "free_atom": {"moment_muB": {"r²SCAN+rVV10": 4.0, "rev-vdW-DF2": 4.0, "PBEsol": 4.0, "HSE06+D3(BJ)": 4.0}}, "run_times": ["r²SCAN+rVV10 scan of a sheet's lattice constant in our DFT code (3 atoms): 17 s on 8 vCPUs (AMD EPYC).", "r²SCAN+rVV10 relaxation of a clean slab in our DFT code (48 atoms): 177 s on 16 vCPUs (AMD EPYC).", "search for sites and paths on the learned potential PET-MAD-S v1.6.0 (49 atoms): 81 s on 8 vCPUs (AMD EPYC).", "r²SCAN+rVV10 single points that steer the search in our DFT code, 4 runs (49 atoms): 259 to 986 s each on 16 vCPUs (Intel Xeon, Intel Xeon 6975P-C).", "search for sites and paths on the learned potential PET-OMat-S v1.0.0, corrected to the DFT points so far, 4 runs (49 atoms): 75 to 128 s each on 8 vCPUs (AMD EPYC, Intel Xeon).", "r²SCAN+rVV10 points that settle a minimum, and its search for lower states, in our DFT code (49 atoms): 410 s on 16 vCPUs (Intel Xeon 6975P-C).", "r²SCAN+rVV10 points that settle a saddle, and its search for lower states, in our DFT code, 3 runs (49 atoms): 525 to 2,673 s each on 16 vCPUs (AMD EPYC).", "r²SCAN+rVV10 single point of a clean slab, with the search for lower states, in our DFT code (48 atoms): 176 s on 16 vCPUs (AMD EPYC).", "r²SCAN+rVV10 states of a free atom in our DFT code (1 atoms): 40 s on 8 vCPUs (AMD EPYC).", "r²SCAN+rVV10 single point of a clean slab, for its band edges, in our DFT code (48 atoms): 9 s on one H200.", "rev-vdW-DF2 scan of a sheet's lattice constant in our DFT code (3 atoms): 22 s on 8 vCPUs (AMD EPYC).", "rev-vdW-DF2 relaxation of a clean slab in our DFT code, 2 runs (48 atoms): 13 to 74 s each on 16 vCPUs (AMD EPYC).", "rev-vdW-DF2 single point of a clean slab, with the search for lower states, in our DFT code (48 atoms): 49 s on 16 vCPUs (AMD EPYC).", "rev-vdW-DF2 states of a free atom in our DFT code (1 atoms): 24 s on 8 vCPUs (AMD EPYC).", "rev-vdW-DF2 points that settle a minimum, and its search for lower states, in our DFT code (49 atoms): 196 s on 16 vCPUs (AMD EPYC 9755).", "rev-vdW-DF2 points that settle a saddle, and its search for lower states, in our DFT code (49 atoms): 1,373 s on 16 vCPUs (Intel Xeon 6975P-C).", "PBEsol scan of a sheet's lattice constant in our DFT code (3 atoms): 14 s on 8 vCPUs (AMD EPYC).", "PBEsol relaxation of a clean slab in our DFT code, 2 runs (48 atoms): 9 to 67 s each on 16 vCPUs (AMD EPYC).", "PBEsol single point of a clean slab, with the search for lower states, in our DFT code (48 atoms): 39 s on 16 vCPUs (AMD EPYC).", "PBEsol states of a free atom in our DFT code (1 atoms): 14 s on 8 vCPUs (AMD EPYC).", "PBEsol points that settle a minimum, and its search for lower states, in our DFT code (49 atoms): 127 s on 16 vCPUs (Intel Xeon 6975P-C).", "PBEsol points that settle a saddle, and its search for lower states, in our DFT code (49 atoms): 847 s on 16 vCPUs (AMD EPYC).", "HSE06+D3(BJ) single point of a clean slab, with the search for lower states, in our DFT code (48 atoms): 41 s on one H200.", "HSE06+D3(BJ) states of a free atom in our DFT code (1 atoms): 29 s on 8 vCPUs (AMD EPYC).", "HSE06+D3(BJ) single point of a clean slab, for its band edges, in our DFT code (48 atoms): 15 s on one H200.", "HSE06+D3(BJ) single points, with the search for lower states, in our DFT code (49 atoms): 114 s on one H100."]}